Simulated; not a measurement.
{"formula": "Y6Ge2SbS3", "space_group": "C2/m", "property": "orbital make-up of the electronic states", "method": {"name": "r²SCAN, with Löwdin's projections of the states", "program": "our DFT code", "known_error": "In our tests on 61 crystals, our DFT code and VASP agreed within 0.05 eV on a centre and 1 point on a share nine times in ten, but another choice of orbitals often changes a share by 10 to 60% of itself, and typically moves a centre by 0.1 eV, or by 0.3 for an early metal's d and 0.7 for a metal's p."}, "notes": ["Our DFT code projects the states on free atoms' orbitals, made orthogonal by Löwdin's method, and our own script averages over energy, so counts and shares are approximate.", "A shell's centre is the mean energy of the middle 80% of its filled states, over all its element's atoms, and its marks are the means around their 10% and 90% points. Its count includes its share of the bonds, so a formally empty shell has one too.", "Energies are from the Fermi level, and states are counted down to −17 eV. A shell may have gaps between its marks, so its centre is a mean and needn't be a level. Weight in a distant band can pull a mark far out, and the centre too.", "Densities of states are of both spins, and are converged to about 5%, except beside narrow peaks and in dips. Those at the Fermi level are averaged over about 0.1 eV, so beside a steep edge they take in its tail.", "The rest of the states lies in shells that aren't named, such as most elements' outer s, or in no orbital, as between the atoms. Most metals' empty p shells aren't projected on, so their neighbours' counts and shares take in part of that weight.", "The d shell of Y is wide enough to take in part of the neighbours' states, so its weight in the filled states and at the Fermi level can be too high.", "These states are calculated without spin–orbit coupling, which would split Sb 5p."], "values": {"filled_shells": {"Y 4d": {"electrons_per_atom": 2.0, "centre_eV": null, "lower_mark_eV": null, "upper_mark_eV": -0.8}, "Ge 4s": {"electrons_per_atom": 1.3, "centre_eV": -8.17, "lower_mark_eV": -8.6, "upper_mark_eV": -7.2}, "Ge 4p": {"electrons_per_atom": 3.3, "centre_eV": -1.72, "lower_mark_eV": -3.1, "upper_mark_eV": -0.9}, "Sb 5s": {"electrons_per_atom": 1.5, "centre_eV": -9.74, "lower_mark_eV": -10.0, "upper_mark_eV": -8.6}, "Sb 5p": {"electrons_per_atom": 3.8, "centre_eV": -2.69, "lower_mark_eV": -4.1, "upper_mark_eV": -1.5}, "S 3p": {"electrons_per_atom": 4.7, "centre_eV": -4.82, "lower_mark_eV": -5.6, "upper_mark_eV": -3.7}}, "states_at_the_fermi_level_per_eV_per_atom": 0.18, "mean_states_per_eV_per_atom_in_ranges_from_the_fermi_level": {"−1.5 to 0 eV": 0.34, "−0.3 to 0 eV": 0.17, "0 to 0.3 eV": 0.24, "0 to 1.5 eV": 0.38}, "shares_at_the_fermi_level_percent": {"Y 4d": 77, "Ge 4p": 9, "S 3p": 5, "Sb 5p": 4, "the rest": 5}, "states_at_the_fermi_level_per_eV_per_atom_of_its_element": {"Y 4d": 0.28, "Ge 4s": 0.001, "Ge 4p": 0.099, "Sb 5s": 0.001, "Sb 5p": 0.081, "S 3p": 0.037}}, "structure": {"cell": {"a": 17.809, "b": 4.102, "c": 8.187, "beta": 102.7}, "sites": [["Y", "4i", 0.1689, 0, 0.5812], ["Y", "4i", 0.1722, 0, 0.0937], ["Y", "4i", 0.4972, 0, 0.7352], ["Ge", "4i", 0.3334, 0, 0.6657], ["Sb", "2a", 0, 0, 0], ["S", "2c", 0, 0, 0.5], ["S", "4i", 0.3345, 0, 0.1663]], "relaxed_in": "r²SCAN", "starting_structure": "a calculated one from the Alexandria database"}, "ground_state": {"method": "r²SCAN", "program": "our DFT code", "energy_above_hull_meV_per_atom": 49, "magnetic_order": "none"}, "notes_on_the_results": {"notes": ["Part of Y 4d lies far down, among the s bands, which pull its lower mark down to −8.8 eV, and can pull its centre too, which comes out at −3.15 eV, so neither is given as a value.", "Within 1.5 eV of the Fermi level the density of states, per eV and atom and averaged over about 0.1 eV, is highest (0.76) at the lower end of that range. Within 1.5 eV of the Fermi level it is lowest (0.14) at −0.40 eV."]}, "run_times": {"this_property": ["Our DFT code, r²SCAN single point with density of states (12 atoms, 405 k-points, 2,601-point k-mesh for the density of states): 91 s on 16 vCPUs (AMD EPYC)."]}}